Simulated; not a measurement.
{"formula": "AuTc(PO4)2", "space_group": "P-1", "property": "electric field gradients and quadrupole couplings", "method": {"name": "r²SCAN", "program": "dft", "known_error": "These runs use the DFT code's usual PAW data, as the ground state did."}, "notes": ["The gradients are for atoms at rest. Vzz is the tensor's principal value of largest size. A coupling is the size of eQVzz/h, for the isotope's tabulated quadrupole moment Q (Stone, IAEA, INDC(NDS)-0833, 2021). A site's number counts its element's sites in the structure's order.", "Spin–orbit coupling is left out, which can move the gradients at and beside Au. In our tests it moved some heavy elements' by next to nothing, and Bi's in Bi₂Se₃ by over half.", "The gradients are those of the magnetic state, whose order, uneven filling of the orbitals or slight distortion can give a site a gradient or an asymmetry that the structure's symmetry forbids. Where it makes a site's atoms differ, the largest is given. An NQR line leaves out the hyperfine field of that order, which would split it.", "The remaining notes are on the crystal's structure and ground state.", "r²SCAN can choose the wrong magnetic order, or give one to a crystal that really has none."], "caution": "Some of these results are doubtful; see the notes after them.", "structure": {"cell": {"a": 4.725, "b": 5.059, "c": 7.386, "alpha": 79.5, "beta": 86.43, "gamma": 63.82}, "sites": [["Au", "1a", 0, 0, 0], ["Tc", "1b", 0, 0, 0.5], ["P", "2i", 0.3545, 0.3052, 0.715], ["O", "2i", 0.2223, 0.2181, 0.565], ["O", "2i", 0.2246, 0.2598, 0.9048], ["O", "2i", 0.2768, 0.8931, 0.2784], ["O", "2i", 0.2997, 0.6329, 0.6619]], "relaxed_in": "r²SCAN", "starting_structure": "a calculated one from the Alexandria database"}, "values": {"sites": {"Au": {"Vzz_1e21_V_per_m2": -22.7, "asymmetry": 0.6, "Vzz_axis": "towards a neighbouring O", "isotope": "197Au", "quadrupole_coupling_size_MHz": 300, "highest_NQR_line_MHz": 159}, "Tc": {"Vzz_1e21_V_per_m2": 4.95, "asymmetry": 0.81, "isotope": "99Tc", "quadrupole_coupling_size_MHz": 15.4, "highest_NQR_line_MHz": 2.43}, "P": {"Vzz_1e21_V_per_m2": -2.24, "asymmetry": 0.76}, "O1": {"Vzz_1e21_V_per_m2": 10.9, "asymmetry": 0.17, "isotope": "17O", "quadrupole_coupling_size_MHz": 6.73, "highest_NQR_line_MHz": 2.01}, "O2": {"Vzz_1e21_V_per_m2": 11.0, "asymmetry": 0.64, "isotope": "17O", "quadrupole_coupling_size_MHz": 6.81, "highest_NQR_line_MHz": 1.91}, "O3": {"Vzz_1e21_V_per_m2": -10.6, "asymmetry": 0.64, "isotope": "17O", "quadrupole_coupling_size_MHz": 6.53, "highest_NQR_line_MHz": 1.84}, "O4": {"Vzz_1e21_V_per_m2": 10.3, "asymmetry": 0.25, "isotope": "17O", "quadrupole_coupling_size_MHz": 6.39, "highest_NQR_line_MHz": 1.89}}}, "ground_state": {"method": "r²SCAN", "program": "dft", "energy_above_hull_meV_per_atom": 62, "magnetic_order": "ferrimagnetic"}, "notes_on_the_results": {"notes": ["By Löwdin's projections in the DFT code, Au's d orbitals hold 9.29 electrons, and dxy + dx²−y² − (dxz + dyz)/2 − dz² is +0.37, with z along the axis of Vzz. These counts move charge from anions to cations, so they compare only between sites with like neighbours, and to about 0.03 electron. A positive imbalance makes Vzz more positive, but uneven p orbitals, which aren't counted, often outweigh it.", "The gradient at Au is less sure than the known error says. Those of linear gold(I) were 11 to 38% too small, and those of square-planar gold(III) up to 1.9 mm/s off, most of all where the measured one is near zero.", "Where the asymmetry is near 1, Vzz's sign and axis say little.", "The remaining notes are on the crystal's structure and ground state.", "The crystal's relaxation began in space group C2/m with 12 atoms in the primitive cell, and didn't keep that symmetry.", "Without a U, the gap in r²SCAN of a compound with moments on an open d shell can be several times too narrow."]}, "run_times": {"this_property": ["r²SCAN single point with electric field gradients (24 atoms, 294 k-points, spin-polarised): 1.8 min on 16 vCPUs (Intel Xeon).", "r²SCAN single point (24 atoms, 294 k-points, spin-polarised): 2.0 min on 16 vCPUs (Intel Xeon).", "Together these used 61 vCPU-minutes."]}}